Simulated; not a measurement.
{"formula": "Rb2SiF6", "space_group": "Fm-3m", "property": "dielectric response", "method": {"name": "r²SCAN perturbation theory, at 0 K", "program": "dft", "known_error": "In our tests against measurements, in r²SCAN, electronic permittivities of main-group and closed-shell compounds were typically 4% too high (65 crystals), and static ones under 20 were 4% off (85, mostly measured at room temperature)."}, "notes": ["The indices and the reflectance, at normal incidence, hold well below the gap and above the vibrations, and the polarisability is by Clausius and Mossotti's relation.", "Tensors have x along a and y in the plane of a and b, and a Born tensor is that of the atom at its site's listed position, with a row for each direction of the field.", "The listed frequencies are harmonic, at Γ and transverse, with each degenerate set given once. Stability away from Γ wasn't calculated.", "The remaining notes are on the crystal's structure and ground state.", "The gap of a halide in r²SCAN is typically 25 to 35% too narrow, by our tests."], "values": {"static_permittivity": 4.69, "electronic_permittivity": 1.88, "ionic_permittivity": 2.81, "refractive_index": 1.37, "principal_refractive_indices": [1.373, 1.373, 1.373], "birefringence": 0.0, "reflectance_below_the_gap": 0.025, "electronic_polarisability_Å3_per_formula_unit": 8.07, "static_permittivity_tensor": [[4.69, 0, 0], [0, 4.69, 0], [0, 0, 4.69]], "electronic_permittivity_tensor": [[1.88, 0, 0], [0, 1.88, 0], [0, 0, 1.88]], "born_charges_e": [{"site": "Rb", "mean": 1.22}, {"site": "Si", "mean": 3.21}, {"site": "F", "mean": -0.94, "tensor": [[-1.17, 0, 0], [0, -0.83, 0], [0, 0, -0.83]]}], "infrared_active_frequencies_cm-1": [107, 470, 726], "permittivity_that_each_adds": [2.35, 0.12, 0.33], "other_optical_frequencies_cm-1": [83, 85, 265, 398, 474, 642], "highest_polar_longitudinal_frequency_cm-1": 791}, "measured": ["The measured highest infrared-active phonon that isn't an LO mode is 732 cm⁻¹, by infrared absorption, on a powder (Butucelba, thesis, 1971).", "A measured frequency includes anharmonicity, which a harmonic one leaves out, and a mode that the measurement doesn't see can lie higher.", "Measured: refractive index 1.3534 (at 589 nm)."], "structure": {"cell": {"a": 8.406}, "sites": [["Rb", "8c", 0.25, 0.25, 0.25], ["Si", "4a", 0, 0, 0], ["F", "24e", 0.202, 0, 0]], "relaxed_in": "r²SCAN", "starting_structure": "a calculated one from the Materials Project"}, "ground_state": {"method": "r²SCAN", "program": "dft", "energy_above_hull_meV_per_atom": 0, "magnetic_order": "none"}, "notes_on_the_results": {"notes": ["Of the 2.81 that the ions add to the mean permittivity, 2.35 comes from the vibration at 107 cm⁻¹ (kinetic energy 45% Rb, 44% F and 10% Si) and 0.33 from that at 726 cm⁻¹ (63% Si and 37% F). The polar vibrations' mean frequency, weighted by what each adds and taken over inverse squares, is 117 cm⁻¹.", "The lowest optical vibration's kinetic energy is 100% F, and the highest one's 63% Si and 37% F.", "The structure's symmetry forbids piezoelectricity."]}, "run_times": {"this_property": ["r²SCAN DFPT Γ-point phonons, permittivity and Born charges with their ground state (9 atoms, 4×4×4 k-mesh, further k-points of its own for the field's response): 31 s on 4 vCPUs (AMD EPYC)."]}}